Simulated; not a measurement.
{"formula": "Na2MnGeBr6", "space_group": "R3", "property": "electric field gradients and quadrupole couplings", "method": {"name": "r²SCAN+U+rVV10 (U = 1.7 eV on Mn)", "program": "dft", "known_error": "In our tests on 74 crystals, none a known magnet or with a U, 83 quadrupole couplings lay typically 10% from the measured ones, but small ones can be far off, and in four salts with nearly degenerate d orbitals Fe's Mössbauer splittings were mostly 1.6 to 3 times too large."}, "notes": ["The gradients are for atoms at rest. Vzz is the tensor's principal value of largest size. A coupling is the size of eQVzz/h, for the isotope's tabulated quadrupole moment Q (Stone, IAEA, INDC(NDS)-0833, 2021). A site's number counts its element's sites in the structure's order.", "The gradients are those of the magnetic state, whose order, uneven filling of the orbitals or slight distortion can give a site a gradient or an asymmetry that the structure's symmetry forbids. Where it makes a site's atoms differ, the largest is given. An NQR line leaves out the hyperfine field of that order, which would split it.", "The remaining notes are on the crystal's structure and ground state.", "In our tests on five chlorides and bromides, the gap in r²SCAN with a U was up to 1.5 eV too narrow.", "r²SCAN+U+rVV10 can choose the wrong magnetic order, or give one to a crystal that really has none."], "caution": "Some of these results are doubtful; see the notes after them.", "values": {"sites": {"Na1": {"Vzz_1e21_V_per_m2": 0.22, "asymmetry": 0.0, "isotope": "23Na", "quadrupole_coupling_size_MHz": 0.564, "highest_NQR_line_MHz": 0.282}, "Na2": {"Vzz_1e21_V_per_m2": 0.21, "asymmetry": 0.0, "isotope": "23Na", "quadrupole_coupling_size_MHz": 0.52, "highest_NQR_line_MHz": 0.26}, "Mn": {"Vzz_1e21_V_per_m2": 0.35, "asymmetry": 0.0, "isotope": "55Mn", "quadrupole_coupling_size_MHz": 2.76, "highest_NQR_line_MHz": 0.829}, "Ge": {"Vzz_1e21_V_per_m2": -0.056, "asymmetry": 0.92, "isotope": "73Ge", "quadrupole_coupling_size_MHz": 0.266, "highest_NQR_line_MHz": 0.041}, "Br1": {"Vzz_1e21_V_per_m2": 18.6, "asymmetry": 0.39, "Vzz_axis": "at 18° to its shortest bond (to Mn)", "isotope": "79Br", "quadrupole_coupling_size_MHz": 139, "highest_NQR_line_MHz": 71.2}, "Br2": {"Vzz_1e21_V_per_m2": 22.2, "asymmetry": 0.34, "Vzz_axis": "towards a neighbouring Ge", "isotope": "79Br", "quadrupole_coupling_size_MHz": 166, "highest_NQR_line_MHz": 84.3}}}, "structure": {"cell": {"a": 7.108, "c": 19.017}, "sites": [["Na", "3a", 0, 0, 0], ["Na", "3a", 0, 0, 0.4957], ["Mn", "3a", 0, 0, 0.6951], ["Ge", "3a", 0, 0, 0.1967], ["Br", "9b", 0.0008, 0.3679, 0.434], ["Br", "9b", 0.0439, 0.6957, 0.2708]], "relaxed_in": "r²SCAN+U+rVV10 (U = 1.7 eV on Mn)", "starting_structure": "a calculated one from the Alexandria database"}, "ground_state": {"method": "r²SCAN+U+rVV10", "program": "dft", "energy_above_hull_meV_per_atom": 39, "magnetic_order": "antiferromagnetic"}, "notes_on_the_results": {"notes": ["By Löwdin's projections, Br1's p orbital along the axis of Vzz holds 1.75 electrons, and the two across it 1.92 each on average; Br2's p orbital along the axis of Vzz holds 1.69 electrons, and the two across it 1.91 each on average. These counts move charge from anions to cations, so they compare only between sites with like neighbours, and to about 0.03 electron. In our tests such counts followed large changes of a gradient, but not always those of about 10%.", "Where the asymmetry is near 1, Vzz's sign and axis say little."]}, "run_times": {"this_property": ["r²SCAN+U+rVV10 single point with electric field gradients (20 atoms, 100 k-points, spin-polarised): 90 s on 16 vCPUs (Intel Xeon).", "r²SCAN+U+rVV10 single point (20 atoms, 100 k-points, spin-polarised): 2.4 min on 16 vCPUs (Intel Xeon).", "Together these used 63 vCPU-minutes."]}}